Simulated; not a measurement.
{"formula": "V2Cu3Sb4", "space_group": "P6_3/mmc", "property": "orbital make-up of the electronic states", "method": {"name": "r²SCAN, with Löwdin's projections of the states", "program": "our DFT code", "known_error": "In our tests on 61 crystals, our DFT code and VASP agreed within 0.05 eV on a centre and 1 point on a share nine times in ten, but another choice of orbitals often changes a share by 10 to 60% of itself, and typically moves a centre by 0.1 eV, or by 0.3 for an early metal's d and 0.7 for a metal's p."}, "notes": ["Our DFT code projects the states on free atoms' orbitals, made orthogonal by Löwdin's method, and our own script averages over energy, so counts and shares are approximate.", "A shell's centre is the mean energy of the middle 80% of its filled states, over all its element's atoms, and its marks are the means around their 10% and 90% points. Its count includes its share of the bonds, so a formally empty shell has one too.", "Energies are from the Fermi level, and states are counted down to −12 eV, or −17 for V 3d, Sb 5s and Sb 5p. A shell may have gaps between its marks, so its centre is a mean and needn't be a level. Weight in a distant band can pull a mark far out, and the centre too.", "Densities of states are of both spins, and are converged to about 5%, except beside narrow peaks and in dips. Those at the Fermi level are averaged over about 0.1 eV, so beside a steep edge they take in its tail.", "The rest of the states lies in shells that aren't named, such as most elements' outer s, or in no orbital, as between the atoms. Most metals' empty p shells aren't projected on, so their neighbours' counts and shares take in part of that weight.", "These states are calculated without spin–orbit coupling, which would split Sb 5p.", "The remaining notes are on the crystal's structure and ground state.", "r²SCAN can give a metal moments that are too large, or that the real one lacks, and can choose the wrong order."], "structure": {"cell": {"a": 8.548, "c": 5.295}, "sites": [["V", "2a", 0, 0, 0], ["V", "2c", "1/3", "2/3", 0.25], ["Cu", "6g", 0.5, 0, 0], ["Sb", "2d", "1/3", "2/3", 0.75], ["Sb", "6h", 0.1568, 0.3136, 0.25]], "relaxed_in": "r²SCAN", "starting_structure": "a calculated one from the Materials Project"}, "values": {"filled_shells": {"V 3d": {"electrons_per_atom": 4.2, "centre_eV": -1.95, "lower_mark_eV": -4.9, "upper_mark_eV": -0.5}, "Cu 3d": {"electrons_per_atom": 9.8, "centre_eV": -3.38, "lower_mark_eV": -4.4, "upper_mark_eV": -2.3}, "Sb 5s": {"electrons_per_atom": 1.7, "centre_eV": -10.02, "lower_mark_eV": -11.5, "upper_mark_eV": -5.6}, "Sb 5p": {"electrons_per_atom": 3.6, "centre_eV": -3.7, "lower_mark_eV": -6.3, "upper_mark_eV": -1.1}}, "states_at_the_fermi_level_per_eV_per_atom": 0.28, "mean_states_per_eV_per_atom_in_ranges_from_the_fermi_level": {"−1.5 to 0 eV": 0.54, "−0.3 to 0 eV": 0.2, "0 to 0.3 eV": 0.49, "0 to 1.5 eV": 0.58}, "shares_at_the_fermi_level_percent": {"V 3d": 49, "Sb 5p": 31, "Cu 3d": 9, "Sb 5s": 1, "the rest": 10}, "states_at_the_fermi_level_per_eV_per_atom_of_its_element": {"V 3d": 0.62, "Cu 3d": 0.074, "Sb 5s": 0.007, "Sb 5p": 0.2}}, "ground_state": {"method": "r²SCAN", "program": "our DFT code", "energy_above_hull_meV_per_atom": 37, "magnetic_order": "antiferromagnetic"}, "notes_on_the_results": {"notes": ["Within 1.5 eV of the Fermi level the density of states, per eV and atom and averaged over about 0.1 eV, is highest (0.88) at −1.35 eV. Within 1.5 eV of the Fermi level it is lowest (0.20) at −0.20 eV."]}, "run_times": {"this_property": ["Our DFT code, r²SCAN single point with density of states (18 atoms, 175 k-points, 1,053-point k-mesh for the density of states, spin-polarised): 3.5 min on 16 vCPUs (AMD EPYC)."]}}